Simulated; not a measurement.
{"formula": "LuOF", "space_group": "P2_1/c", "property": "spin–orbit splittings at the band edges", "method": {"name": "r²SCAN with spin–orbit coupling", "program": "dft", "known_error": "In our tests on 11 semiconductors with no atom heavier than tellurium, r²SCAN's split-off energies were typically 5% under the measured ones (in Carrier and Wei, arXiv:cond-mat/0403409), while its gaps are usually too narrow, and its spin splittings have had only one test against measurement (Sakano et al., arXiv:1205.3005)."}, "notes": ["The bands, and so the gap, were made self-consistent with spin–orbit coupling, with no atom moved.", "The crystal has an inversion, which with time reversal keeps every level twofold, so no band's spins are split.", "r²SCAN puts lutetium's filled 4f level too high, so it may form the valence top here or mix into it, where a real crystal's doesn't.", "Coordinates of k are in the reciprocal axes of the conventional cell.", "The remaining notes are on the crystal's structure and ground state.", "The gap in r²SCAN is typically 20 to 30% too narrow, by our tests."], "values": {"r²SCAN_gap_without_the_coupling_eV": 5.21, "r²SCAN_gap_with_the_coupling_eV": 5.11, "valence_top_at": "near k = (0.08, 0, 0.46)", "conduction_bottom_at": "Γ", "valence_spin_splitting_meV": 0, "valence_spin_splitting_coefficient_α_eV_Å": 0, "conduction_spin_splitting_meV": 0, "conduction_spin_splitting_coefficient_α_eV_Å": 0}, "structure": {"cell": {"a": 5.471, "b": 5.394, "c": 5.489, "beta": 99.86}, "sites": [["Lu", "4e", 0.1935, 0.0261, 0.2867], ["O", "4e", 0.0395, 0.7471, 0.5105], ["F", "4e", 0.4444, 0.1786, 0.6513]], "relaxed_in": "r²SCAN", "starting_structure": "a calculated one from the Materials Project"}, "ground_state": {"method": "r²SCAN", "program": "dft", "energy_above_hull_meV_per_atom": 0, "magnetic_order": "none"}, "notes_on_the_results": {"notes": ["Without the coupling, neither edge is a threefold level that lies clear of the other bands, so no split-off energy is given."]}, "run_times": {"this_property": ["r²SCAN+SOC single point with band energies (12 atoms, 72 k-points, with a search for the band edges over many further k-points): 8 s on 16 vCPUs (AMD EPYC)."]}}